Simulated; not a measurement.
{"formula": "Mg4TaPd5", "space_group": "P4/mmm", "property": "relaxed structure and formation energy", "method": {"name": "r²SCAN", "program": "dft", "known_error": "On alloys and other crystals with few anions or none in our tests, it missed measured formation enthalpies by 0.05 eV per atom and volumes by 1.5% on average. Its competing phases and elements may have used any of our builds. Put on one zero, their energies agreed within 0.13 meV per atom in nine of ten, but about one magnetic run in fifty ended in another state."}, "notes": ["A learned potential took the relaxation's first steps, and DFT finished it. No distortion of lower symmetry was looked for, except any that an order of spins or orbitals brings, so the crystal may be unstable against one.", "The values with spin–orbit coupling rest on a further run, with no atom moved. All the others leave it out.", "The hull is built from a list of measured and predicted phases of these elements, in the same method. Most of those were relaxed by a learned potential and then loosely by DFT, which in a few left the potential's cell as it was.", "In our tests the cohesive energies of 22 transition metals missed by 0.4 eV per atom on average, and a compound carries its elements' errors in proportion.", "The states at the Fermi level are averaged over about 0.1 eV.", "A label such as Mg1 counts that element's sites, in the structure's order.", "The formation energy is relative to hcp Mg, bcc Ta and fcc Pd (ferromagnetic in r²SCAN, unlike the real metal; the moments lower that metal by about 10 meV per Pd atom).", "Our list of phases has no other structure of this formula, so none was compared."], "structure": {"cell": {"a": 2.969, "c": 17.837}, "sites": [["Mg", "2g", 0, 0, 0.2061], ["Mg", "2g", 0, 0, 0.4022], ["Ta", "1a", 0, 0, 0], ["Pd", "1d", 0.5, 0.5, 0.5], ["Pd", "2h", 0.5, 0.5, 0.1045], ["Pd", "2h", 0.5, 0.5, 0.3041]], "relaxed_in": "r²SCAN", "before_relaxation": {"source": "a calculated one from the Alexandria database", "space_group": "P4/mmm", "cell": {"a": 2.987, "c": 18.049}, "sites": [["Mg", "2g", 0, 0, 0.2046], ["Mg", "2g", 0, 0, 0.4016], ["Ta", "1a", 0, 0, 0], ["Pd", "1d", 0.5, 0.5, 0.5], ["Pd", "2h", 0.5, 0.5, 0.1047], ["Pd", "2h", 0.5, 0.5, 0.3032]]}}, "values": {"formation_energy_eV_per_atom": -0.609, "energy_above_hull_meV_per_atom": 40, "cohesive_energy_eV_per_atom": 4.14, "band_gap_eV": 0.0, "states_at_fermi_level_per_eV_per_atom": 0.36, "unenhanced_sommerfeld_coefficient_mJ_per_K2_per_mol_of_atoms": 0.86, "density_g_per_cm3": 8.56, "volume_Å3_per_atom": 15.72, "magnetic_order": "none", "formation_energy_with_spin_orbit_eV_per_atom": -0.605, "band_gap_with_spin_orbit_eV": 0.0, "states_at_fermi_level_with_spin_orbit_per_eV_per_atom": 0.37, "dimensions_of_bonding": 3, "is_polar": false, "nearest_neighbours_Å": {"Mg–Pd": 2.73, "Ta–Pd": 2.81}, "neighbours": {"Mg1": "8 Pd (4 at 2.73 and 4 at 2.77 Å) and 4 Mg at 2.97 Å [cuboctahedron]", "Mg2": "8 Pd at 2.73 Å and 4 Mg at 2.97 Å [cuboctahedron]", "Ta": "8 Pd at 2.81 Å and 4 Ta at 2.97 Å [cuboctahedron]", "Pd1": "8 Mg at 2.73 Å and 4 Pd at 2.97 Å [cuboctahedron]", "Pd2": "4 Mg at 2.77 Å, 4 Ta at 2.81 Å and 4 Pd at 2.97 Å [cuboctahedron]", "Pd3": "8 Mg at 2.73 Å and 4 Pd at 2.97 Å [cuboctahedron]"}, "shortest_distances_of_other_pairs_Å": {"Mg–Ta": 3.68}, "lowest_mixture_of_other_formulas": [{"formula": "MgPd", "space_group": "Pm-3m", "share_of_atoms": 0.8, "formation_energy_eV_per_atom": -0.717, "structure_is_from": "the Materials Project"}, {"formula": "TaPd", "space_group": "P4/nmm", "share_of_atoms": 0.2, "formation_energy_eV_per_atom": -0.374, "structure_is_from": "the Materials Project"}], "energy_above_that_mixture_meV_per_atom": 40}, "notes_on_the_results": {"notes": ["No lower state came from starting with parallel or opposed spins. The first, coarse run had moments, which died in the relaxation."]}, "run_times": {"relaxation_and_ground_state": ["The learned potential PET-MAD, first guess at the structure, which DFT may not use (10 atoms): 12 s on 4 vCPUs (AMD EPYC).", "r²SCAN single point, 9 runs: from 9 s (10 atoms, 288 k-points, light settings) to 30 s (20 atoms, 98 k-points, spin-polarised, light settings) on 4 vCPUs (AMD EPYC), summing to 2.3 min.", "r²SCAN single point, 3 runs (20 atoms, spin-polarised, light settings): from 13 s (121 k-points) to 14 s (98 k-points) on 16 vCPUs (AMD EPYC), summing to 41 s.", "r²SCAN relaxation, 2 runs (10 atoms, 288 k-points, spin-polarised, 7 steps): 19 s each on 16 vCPUs (AMD EPYC).", "r²SCAN single point with band energies (10 atoms, 507 k-points, bands at 155 k-points): 11 s on 16 vCPUs (AMD EPYC).", "r²SCAN single point with density of states (10 atoms, 162 k-points, 1,296-point k-mesh for the density of states): 22 s on 4 vCPUs (AMD EPYC).", "r²SCAN+SOC single point with density of states (10 atoms, 162 k-points, 1,296-point k-mesh for the density of states): 25 s on 16 vCPUs (AMD EPYC).", "Together these used 42 vCPU-minutes."]}}